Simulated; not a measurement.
{"formula": "In2SiF6", "space_group": "P6_3mc", "property": "band gap", "method": {"name": "HSE06, without phonons or spin–orbit coupling, but for the values that name the coupling", "program": "dft"}, "caution": "The crystal's structure or ground state is in some doubt; see the notes after the results.", "values": {"band_gap_eV": 4.66, "gap_type": "direct", "valence_top_at": "M", "conduction_bottom_at": "M", "least_direct_gap_eV": 4.66, "band_gap_with_spin_orbit_eV": 4.63}, "structure": {"cell": {"a": 5.815, "c": 9.803}, "sites": [["In", "2a", 0, 0, 0], ["In", "2b", "1/3", "2/3", 0.216], ["Si", "2b", "1/3", "2/3", 0.8197], ["F", "6c", 0.1946, 0.8054, 0.7213], ["F", "6c", 0.4715, 0.5285, 0.9197]], "relaxed_in": "r²SCAN", "starting_structure": "a calculated one from the Open Quantum Materials Database"}, "ground_state": {"method": "r²SCAN", "program": "dft", "energy_above_hull_meV_per_atom": 22, "band_gap_eV": 4.01, "magnetic_order": "none"}, "notes_on_the_results": {"notes": ["The gap with spin–orbit coupling is HSE06's, less the 0.03 eV that the coupling takes from the gap in r²SCAN on this structure.", "The remaining notes are on the crystal's structure and ground state.", "The crystal lies 22 meV per atom above another structure of this formula, one built by analogy with a form of In₂TiF₆, in space group Fmmm."], "on_the_method": {"known_error": "In our tests on ten ionic halides to which it gave 4 to 6 eV, HSE06 was 1.1 to 2.6 eV narrower than the measured band gap."}}, "run_times": {"this_property": ["HSE06 single point with band energies (18 atoms, 32 k-points, bands at 2 k-points): 33 s on 16 vCPUs (Intel Xeon).", "r²SCAN+SOC single point with band energies (18 atoms, 48 k-points, with a search for the band edges over many further k-points): 67 s on 16 vCPUs (Intel Xeon).", "Together these used 27 vCPU-minutes.", "Of these, the runs added for a study of the band edges with spin–orbit coupling (methods run: r²SCAN+SOC) used 18 vCPU-minutes.", "A calculation may also rest on runs that weren't added for it."]}}